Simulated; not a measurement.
{"formula": "C12H19N5O2", "space_group": "P-1", "property": "band gap", "method": {"name": "HSE06, without phonons or spin–orbit coupling, but for the values that name the coupling", "program": "dft", "known_error": ""}, "notes": ["Coordinates of k are in the reciprocal axes of the conventional cell."], "structure": {"cell": {"a": 7.691, "b": 9.332, "c": 9.577, "alpha": 102.98, "beta": 110.28, "gamma": 102.93}, "sites": [["C", "2i", 0.0313, 0.3401, 0.0426], ["C", "2i", 0.0527, 0.2001, 0.0927], ["C", "2i", 0.0912, 0.9927, 0.7225], ["C", "2i", 0.0946, 0.1074, 0.3126], ["C", "2i", 0.102, 0.1433, 0.7017], ["C", "2i", 0.2497, 0.5104, 0.2937], ["C", "2i", 0.2604, 0.7975, 0.7343], ["C", "2i", 0.2649, 0.0676, 0.3906], ["C", "2i", 0.2864, 0.3768, 0.3511], ["C", "2i", 0.2869, 0.4123, 0.7641], ["C", "2i", 0.4411, 0.2375, 0.8786], ["C", "2i", 0.4495, 0.0755, 0.8262], ["H", "2i", 0.0002, 0.315, 0.9178], ["H", "2i", 0.0875, 0.8952, 0.9695], ["H", "2i", 0.0903, 0.6283, 0.9392], ["H", "2i", 0.1272, 0.5397, 0.3128], ["H", "2i", 0.1539, 0.7333, 0.6126], ["H", "2i", 0.1619, 0.1602, 0.059], ["H", "2i", 0.1901, 0.4154, 0.6514], ["H", "2i", 0.2259, 0.7353, 0.8101], ["H", "2i", 0.2368, 0.4604, 0.8531], ["H", "2i", 0.3186, 0.4062, 0.4763], ["H", "2i", 0.3491, 0.8958, 0.469], ["H", "2i", 0.3802, 0.6142, 0.3551], ["H", "2i", 0.4062, 0.8026, 0.7409], ["H", "2i", 0.4373, 0.4836, 0.7975], ["H", "2i", 0.4158, 0.3571, 0.3372], ["H", "2i", 0.4198, 0.2607, 0.9886], ["H", "2i", 0.4214, 0.6775, 0.0997], ["H", "2i", 0.4398, 0.9433, 0.0776], ["H", "2i", 0.4924, 0.0613, 0.7275], ["O", "2i", 0.2065, 0.4701, 0.1292], ["O", "2i", 0.4399, 0.1498, 0.4335], ["N", "2i", 0.0531, 0.8188, 0.3631], ["N", "2i", 0.112, 0.2386, 0.2626], ["N", "2i", 0.2291, 0.9284, 0.4165], ["N", "2i", 0.2606, 0.9581, 0.7805], ["N", "2i", 0.2834, 0.2539, 0.7521]], "relaxed_in": "r²SCAN+rVV10", "starting_structure": "a measured one from the Crystallography Open Database"}, "values": {"band_gap_eV": 3.53, "gap_type": "indirect", "valence_top_at": "zone-boundary point k = (0.5, −0.5, 0)", "conduction_bottom_at": "zone-boundary point k = (0.5, 0, −0.5)", "least_direct_gap_eV": 3.56, "least_direct_gap_at": "zone-boundary point k = (0.5, 0, −0.5)", "band_gap_with_spin_orbit_eV": 3.53}, "ground_state": {"method": "r²SCAN+rVV10", "program": "dft", "energy_above_hull_meV_per_atom": 214, "band_gap_eV": 2.67, "magnetic_order": "none"}, "notes_on_the_results": {"notes": ["Spin–orbit coupling doesn't change the gap in r²SCAN on this structure, and so is taken not to change HSE06's.", "The remaining notes are on the crystal's structure and ground state.", "Its volume ends 7% smaller than in the measured structure from which it began. The calculation leaves out thermal and zero-point expansion."]}, "run_times": {"this_property": ["HSE06 single point with band energies (76 atoms, 18 k-points, bands at 8 k-points): 60 s on 32 vCPUs (Intel Xeon).", "r²SCAN single point, 2 runs (76 atoms): 10 s (18 k-points) and 15 s (80 k-points) on 16 vCPUs.", "r²SCAN single point with band energies, 3 runs (76 atoms, 18 k-points): from 13 s (bands at 15 k-points) to 24 s (bands at 75 k-points) on 16 vCPUs, summing to 60 s.", "r²SCAN+SOC single point with band energies (76 atoms, 18 k-points, with a search for the band edges over many further k-points): 31 s on 16 vCPUs (Intel Xeon).", "Together these used 63 vCPU-minutes.", "Of these, the runs added for a study of the band edges with spin–orbit coupling (methods run: r²SCAN, r²SCAN+SOC) used 31 vCPU-minutes.", "A calculation may also rest on runs that weren't added for it."]}}